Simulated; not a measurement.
{"step": "MoCl5* + Zn* → MoCl4* + ZnCl*", "covered_by": "Zn*, 16 in the cell, or 14.3 a nm²", "face": "Mo(110)", "about": "Part of a network of reactions for the thermal atomic layer deposition of Mo on itself. The slab was cut from the crystal at rev-vdW-DF2's lattice (a = 3.149 Å), and is 6.7 Å thick, with its lowest 50% of atoms held. In rev-vdW-DF2's tests of this slab with Cl, CO and an adatom, a finer k-mesh than the energies' moved an energy of adsorption by up to 0.03 eV (1.5%), a wider cell (where the site was the same) by 0.02 eV (0.8%), and more held layers by 0.02 eV (0.9%), where the percentages are of those energies' mean size. ", "method": "Plane-wave PAW DFT in our DFT code. rev-vdW-DF2 made the structures and vibrations, from starts that learned potentials proposed, and r²SCAN+rVV10, optB88-vdW and RPBE are single points on those structures. optB88-vdW is close kin to rev-vdW-DF2, so their agreement shows little. RPBE has no dispersion, so it binds large fragments too weakly, to the slab and to each other. A star marks what is adsorbed. Energies are electronic, with no zero-point energy unless they say so. PET-MAD ran with D3 dispersion. The slab is Mo64, with its lowest 32 atoms held, in a cell of 1.12 nm² by 27.5 Å, with a dipole correction. Its k-mesh is 2×2 shifted for structures and 3×3 for energies, which are extrapolated from a Gaussian smearing of 0.2 eV. Each energy had a search for lower electronic states. rev-vdW-DF2's also tested for a magnet, and the other methods have spin only where it found one. In a bond or a structure the slab's atoms are marked (s) and the layer's (l), and z is from the slab's highest atom under the layer alone. Atoms count as bonded within 1.22 times the sum of their covalent radii plus 0.1 Å, and hollows of different stacking aren't told apart. Wavenumbers are with the slab held still, so by the reduced mass the stretch of a bond to one of its atoms is too low, by up to about half where that atom is much the lighter. The layer is held still too, so the stretch of a heavy atom's bond to one of its light atoms can be several times too low. The layer serves as the surface. Its atoms stay near their places in the lowest arrangement found in which all touch the slab, and none of the slab's moves by over about 1.8 Å. Each energy is taken against that layer alone. Whatever the equation names is added to the whole layer. Whether such a layer would form, or last at a process's temperature, isn't tested here. Each reactant and product is at its lowest found, in a cell of its own with the whole layer.", "the_layer_alone_in_rev-vdW-DF2": {"copies_by_their_bonds": {"Zn to 4 Mo": 16}, "contacts_of_bonding_length_between_copies": {"Zn–Zn": 32}}, "search": "The learned potential PET-MAD began 18 scans and 40 guesses with the bonds half made, and refined the lowest. DFT tried 3 of its lowest paths, and a lower one may exist. Moves between sites are taken to be faster than the step.", "known_errors": ["Against 15 barriers of small molecules on Ru, Rh, Ir and NiAl, derived from measurements (three are those of functionals that match molecular beams, one of them RPBE), the mean absolute error was 0.41 eV (46% of the mean size) in rev-vdW-DF2, 0.50 (55%) in r²SCAN+rVV10, 0.35 (39%) in optB88-vdW and 0.16 (18%) in RPBE. On average rev-vdW-DF2 put the 7 from the gas 0.56 eV (77%) too low, the 5 splittings on the surface 0.29 eV (31%) too low and the 3 recombinations 0.28 eV (22%) too high. In rev-vdW-DF2, 29 differences between them of over 0.2 eV (0.87 on average) were 58% off, and 86% had the right sign. So rev-vdW-DF2 missed our pass mark (0.2 eV and 25%, with differences under 50% off and 85% right in sign). RPBE met it. Trends between faces are barely tested. No measured case had a halogen, a precursor or a large ligand, or was on Mo or a silicide.", "In all 26 whole reactions that were checked against tabulated enthalpies (of metal halides, carbonyls and RuO₄), all four methods put the way from the gaseous precursor to the film too far uphill, by a mean 1.6 to 1.9 eV a molecule (47% to 57% of the mean size). Their spread doesn't show this error, and how it's shared among the steps is unknown.", "That check is of clean faces. Among spectators only two values were checked, water's binding among O on Ru and CO's barrier to burning among O on Rh (with 0.44 of a layer, against the measured 0.5), and the mean absolute error was 0.18 eV (20% of the mean size) in rev-vdW-DF2, 0.33 (37%) in r²SCAN+rVV10, 0.18 (21%) in optB88-vdW and 0.27 (30%) in RPBE. These are too few for a pass.", "A lower arrangement may exist. A fragment that is no step's reactant has seldom had such a start.", "Of 161 random states and tops on covered faces, a search twice as long from another seed found one lower by over 0.1 eV for 29 (18%), by 1.12 eV at most, and only a higher one for 25. It found one for 1 of the 2 that had none.", "In 14 random cases with no spin in the narrower cells, VASP's r²SCAN+rVV10 gave the saddles' heights over their two ends within 0.008 eV of this program's on average (1.0% of their mean size), and 0.04 eV at worst."], "outcome": "On the lowest proposed path DFT couldn't converge this step's saddle, so the barrier is only an estimate, which may be too high or too low. The top is no stationary point: DFT relaxed it with its reacting coordinates held where PET-MAD's path was highest, and with springs on any other bond within the adsorbate that was about to part. Its distances from the slab were held too, as a first relaxation slid away from that point or was otherwise unsound. ", "in_rev-vdW-DF2": {"apart": {"MoCl5*": "Mo to 2 Zn; Cl to 1 Zn (×4)", "Zn*": "Zn to 4 Zn", "MoCl4*": "Mo to 1 Zn; Cl to 1 Zn (×4)"}, "at_the_top": {"bonds_to_the_slab_Å": {"Mo1–Zn(l)": [2.62, 2.77, 3.04], "Cl2–Zn(l)": [2.37], "Cl3–Zn(l)": [2.45], "Cl4–Zn(l)": [2.35], "Cl6–Zn(l)": [2.38], "Zn7–Zn(l)": [2.45, 2.47, 2.76, 2.81]}, "own_bonds_Å": {"Mo1–Cl2": 2.6, "Mo1–Cl3": 2.46, "Mo1–Cl4": 2.49, "Mo1–Cl5": 2.29, "Mo1–Cl6": 2.43}, "bader_charge_e": -1.27, "bader_charges_e": {"Mo1": 1.29, "Cl2": -0.56, "Cl3": -0.56, "Cl4": -0.57, "Cl5": -0.46, "Cl6": -0.54, "Zn7": 0.12}, "work_function_eV": {"the_layer_alone": 4.59, "with_it": 5.45}, "moment_of_the_cell_μB": 2.32, "wavenumbers_cm-1": "32 35 39 43 70 92 104 107 108 121 134 142 169 184 188 216 226 233 259 277 369"}}, "notes": ["The equation's Zn* is a further atom on the whole layer, which is often bound more weakly than the layer's own, and its coverage isn't the layer's. Handing the same piece to the layer's own atoms is another step, the plain splitting."], "doubts": ["Some of these results are doubtful; see the notes after them."], "notes_on_the_results": {"doubts": ["In rev-vdW-DF2 2 of 4 starts of MoCl5* on the clean face didn't stay as they were. The lowest of those became MoCl* + 4 Cl*, 1.61 eV below the given state, which may be short-lived.", "On PET-MAD 62 of 64 starts of MoCl5* on the clean face broke up, so it may split as it lands. Its state is only the lowest that stayed whole.", "In rev-vdW-DF2 4 of 5 starts of MoCl4* on the clean face didn't stay as they were. The lowest of those became MoCl2* + 2 Cl*, 0.98 eV below the given state, which may be short-lived.", "On PET-MAD 63 of 64 starts of MoCl4* on the clean face broke up, so it may split as it lands. Its state is only the lowest that stayed whole."]}, "run_times": ["a search for a fragment's layers with the learned potential PET-MAD (89 atoms): 1,170 s on 16 vCPUs (AMD EPYC).", "anneals by molecular dynamics, and relaxations with a learned potential, and not DFT (80 atoms): 114 s on one shared H100.", "relaxations with a learned potential, and not DFT (80 atoms): 1 s on one shared H100.", "rev-vdW-DF2 relaxation of a slab in our DFT code, 2 runs (80 atoms): 41 to 79 s each on 16 vCPUs (AMD EPYC, Intel Xeon).", "rev-vdW-DF2 single point on a slab in our DFT code, with a search for lower electronic states, 4 runs (80 to 87 atoms): 30 to 675 s each on 16 vCPUs (AMD EPYC, Intel Xeon).", "a search for a fragment's poses with the learned potential PET-MAD (86 atoms): 850 s on 16 vCPUs (AMD EPYC).", "a search for a step's saddles with the learned potential PET-MAD (87 atoms): 834 s on 16 vCPUs (Intel Xeon).", "rev-vdW-DF2 search for a saddle and its ends in our DFT code, with the learned potential PET-MAD choosing the steps (87 atoms): 24,399 s on 16 vCPUs (Intel Xeon).", "r²SCAN+rVV10 single point on a slab in our DFT code, with a search for lower electronic states, 2 runs (80 to 87 atoms): 274 to 588 s each on 16 vCPUs (AMD EPYC, Intel Xeon).", "optB88-vdW single point on a slab in our DFT code, with a search for lower electronic states, 2 runs (80 to 87 atoms): 66 to 967 s each on 16 vCPUs (AMD EPYC, Intel Xeon).", "RPBE single point on a slab in our DFT code, with a search for lower electronic states, 2 runs (80 to 87 atoms): 69 to 325 s each on 16 vCPUs (AMD EPYC).", "rev-vdW-DF2 relaxation of a held top in our DFT code, with the learned potential PET-MAD choosing the steps (87 atoms): 777 s on 16 vCPUs (Intel Xeon).", "rev-vdW-DF2 force constants of an adsorbate by finite differences in our DFT code, 2 runs (87 atoms): 977 to 1,385 s each on 16 vCPUs (AMD EPYC, Intel Xeon)."]}